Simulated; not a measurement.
{"formula": "Bi2S3", "space_group": "Pnma", "property": "the band gap in LAK, TASK, mTASK or HLE17, semilocal stand-ins for a hybrid", "method": {"name": "a meta-GGA made for gaps, starting from the crystal as relaxed in r²SCAN+rVV10", "program": "VASP 6.6.1", "settings": {"functional": "TASK"}, "run_in": "TASK", "in_general": "Each meta-GGA is self-consistent on the ground state's structure and magnetic order, without spin–orbit coupling. In our tests against measured gaps, mean errors for s–p semiconductors and wide-gap insulators were: TASK +0.1 and −0.5 eV, mTASK +0.4 and +0.5, LAK −0.2 and −2.4, HLE17 −0.3 and −1.7, and r²SCAN −0.6 and −2.5. All were low for oxides with empty d shells, and TASK averaged −0.7 in oxides and fluorides. VASP gives the levels, and our own scripts find the band edges. Any check in GPAW calls Libxc through a wrapper of our own for LAK and HLE17, and makes some of its PAW files afresh.", "caveats": ["With Tl, Pb or Bi, TASK's gaps lay 0.9 eV over the measured ones on average in our 15 tests, partly for want of spin–orbit coupling."]}, "notes": ["With Tl, Pb or Bi, TASK's gaps lay 0.9 eV over the measured ones on average in our 15 tests, partly for want of spin–orbit coupling."], "values": {"band_gap_in_TASK_in_eV": 2.25, "excess_of_the_least_direct_gap_over_the_band_gap_in_TASK_in_eV": 0.06}, "structure": {"cell": {"a": 11.361, "b": 3.987, "c": 11.076}, "sites": [["Bi", "4c", 0.0132, 0.25, 0.1742], ["Bi", "4c", 0.3393, 0.25, 0.9672], ["S", "4c", 0.0491, 0.25, 0.6286], ["S", "4c", 0.2141, 0.25, 0.3067], ["S", "4c", 0.3784, 0.25, 0.5573]], "relaxed_in": "r²SCAN+rVV10", "starting_structure": "a measured one from the Crystallography Open Database"}, "notes_on_the_results": {"notes": ["Band gap in TASK, by VASP, on the structure that r²SCAN+rVV10 gave: 2.25 eV, indirect, from a point near k = (0.33, 0, 0) to Γ. At their nearest, the two edges' k-points lie 0.18 Å⁻¹ apart. The least direct gap is 2.31 eV, at a point near k = (0, 0, 0.18). Here k is in the reciprocal axes of the conventional cell.", "Band gap in r²SCAN+rVV10 itself, by our DFT code in the ground state: 1.60 eV, indirect, from a point near k = (0.33, 0, 0) to Γ."]}, "run_times": {"this_calculation": ["VASP, TASK ground state and band-edge search (20 atoms, 20 k-points): 29 min on 16 vCPUs (Intel Xeon)."]}}